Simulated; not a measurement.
{"formula": "YTa2Ru3", "space_group": "P4/mmm", "property": "magnetic moments under pressure", "method": {"name": "r²SCAN, from cells of slightly less and more volume with the shape and atoms relaxed, at 0 K", "program": "dft", "known_error": "In our tests of r²SCAN on three strongly magnetic metals, the net moment's fall with pressure was within 12% of the measured one in two of them, but three times too small in YFe₂, and in 29 crystals whose d ln m/d ln V was 1 or more, another meta-GGA found no magnetic order in half, and typically differed by a factor of two in the rest."}, "notes": ["The values leave out spin–orbit coupling.", "The remaining notes are on the crystal's structure and ground state.", "r²SCAN can give a metal moments that are too large, or that the real one lacks, and can choose the wrong order."], "caution": "Some of these results are doubtful; see the notes after them.", "values": {"log_moment_slope_with_log_volume": null, "hydrostatic_bulk_modulus_GPa": 186}, "structure": {"cell": {"a": 3.16, "c": 10.363}, "sites": [["Y", "1a", 0, 0, 0], ["Ta", "2g", 0, 0, 0.3407], ["Ru", "1d", 0.5, 0.5, 0.5], ["Ru", "2h", 0.5, 0.5, 0.2063]], "relaxed_in": "r²SCAN", "starting_structure": "a calculated one from the Open Quantum Materials Database"}, "ground_state": {"method": "r²SCAN", "program": "dft", "energy_above_hull_meV_per_atom": 0, "magnetic_order": "antiferromagnetic"}, "notes_on_the_results": {"notes": ["With 2% less and more volume (steps of 0.02 in ln V), and the shape and atoms relaxed, in the same magnetic order, the pressure changes by +3.87 and −3.55 GPa, which is a bulk modulus of 186 GPa. Each 1% of volume changes a by 0.31% and c by 0.37%.", "The integral of the spin density's size, which is 0.17 μB per atom, changes by −0.79% when squeezed and by +0.01% when stretched. Those make no single slope, as where the spin state changes. The squeezed side alone gives a d ln m/d ln V of 0.40 and the stretched side 0.00, and neither counts as a result."]}, "run_times": {"this_property": ["r²SCAN relaxation in a fixed cell, 7 runs (12 atoms, 484 k-points, spin-polarised): from 20 s (1 step) to 39 s (4 steps) on 16 vCPUs (AMD EPYC), summing to 3.2 min."]}}